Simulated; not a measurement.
{"series": "A molecule breaks one of a surface atom's bonds (the proton's relay: none; the surface: Si(100)-(2×1), with one Cl on each dimer atom; the site: 1; the bond: to *Ge (a back bond); the atom's end groups: Cl₃; the atom's bonds to the solid: 1; the earlier steps: 2 × Cl₂; the atom's replaced neighbours: 2 Ge)", "what_changes": "the etchant", "about": "These values are gathered from the members' own records, and the series may have further members that aren't given here. A pair of members is compared in the methods that have both. The methods disagree on it if two put it in opposite orders, each by more than any stated margin, and it's otherwise too close to tell if one is within that margin. Signs are counted likewise. A percentage is null where the mean size is within the margin. Agreement between methods doesn't show that they're right.", "quantities": [{"quantity": "the reaction energy, in eV", "methods_and_checks": ["Plane-wave PAW DFT on slabs in the DFT code, with no zero-point terms. A learned potential proposed the structures, r²SCAN+rVV10 converged them, and any other method is a single point on those. Where 17 saddles from the same search were set against experiments, mostly for small molecules on silicon and metals, r²SCAN+rVV10's energy from the gas was off by 0.38 eV on average (70% of their mean size), and too low in 16. Against seven measured activation energies of eliminations from silanes, halodisilanes and germanes in the gas, r²SCAN+rVV10 with zero-point terms was off by 0.18 eV on average (8%), and missed our mark on the changes between like reactions (0.28 eV off, or about 100% of their mean size). On those molecules ωB97M-V (7%) and CCSD(T) (5%) met our marks. The highest step of one atom's removal didn't predict the measured activation energies of eight whole etches of Si and SiO₂, and missed our mark. Three of those, all by halogens or their atoms, had a stage for which no path to a stable product was found, and the other five were off by 0.8 eV on average (about 80%). RPBE has no dispersion term, so can put a state that dispersion binds, as it does a large adsorbed molecule, far too high. The methods' agreement is therefore also counted without it."], "members": [{"member": "Cl₂", "note": "Its own record lists a doubt. A search for the etchant's first reaction there has a record of its own. Earlier steps left its group in a pit, and the value includes the relief of any strain there. Its layer is crowded, and the value includes that strain or its relief.", "r²SCAN+rVV10": -4.07, "HSE06-D3(BJ)": -3.74, "rev-vdW-DF2": -3.67, "RPBE": -4.79, "ωB97M-V": -3.82}, {"member": "HCl", "note": "Its own record lists a doubt. Earlier steps left its group in a pit, and the value includes the relief of any strain there. Its layer is crowded, and the value includes that strain or its relief.", "r²SCAN+rVV10": -2.71, "HSE06-D3(BJ)": -2.42, "rev-vdW-DF2": -2.43, "RPBE": -4.0}], "agreement": {"margin": 0.03, "all methods but RPBE": {"on_each_member's_sign": {"agree": 2, "disagree": 0}, "on_each_pair's_order": {"agree": 1, "disagree": 0}}, "all methods": {"on_each_member's_sign": {"agree": 2, "disagree": 0}, "on_each_pair's_order": {"agree": 1, "disagree": 0}}, "HSE06-D3(BJ) against r²SCAN+rVV10": {"on_each_member's_sign": {"agree": 2, "disagree": 0}, "on_each_pair's_order": {"agree": 1, "disagree": 0}, "mean_difference": 0.31, "mean_absolute_difference_as_percent_of_the_mean_size": 9.1, "mean_absolute_difference_in_changes_between_members_as_percent_of_their_mean_size": 2.9}, "rev-vdW-DF2 against r²SCAN+rVV10": {"on_each_member's_sign": {"agree": 2, "disagree": 0}, "on_each_pair's_order": {"agree": 1, "disagree": 0}, "mean_difference": 0.34, "mean_absolute_difference_as_percent_of_the_mean_size": 10.0, "mean_absolute_difference_in_changes_between_members_as_percent_of_their_mean_size": 8.8}, "RPBE against r²SCAN+rVV10": {"on_each_member's_sign": {"agree": 2, "disagree": 0}, "on_each_pair's_order": {"agree": 1, "disagree": 0}, "mean_difference": -1.0, "mean_absolute_difference_as_percent_of_the_mean_size": 29.6, "mean_absolute_difference_in_changes_between_members_as_percent_of_their_mean_size": 41.9}}}]}